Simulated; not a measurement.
{"formula": "CrSi", "space_group": "P2_13", "property": "the formation energy and the cohesive energy", "method": {"name": "the RPA on formation and cohesion, starting from the crystal as relaxed in r²SCAN", "program": "VASP 6.6.1", "as_run": ["VASP calculated the energy by the RPA, with exact exchange, on r²SCAN's orbitals, for the structure that r²SCAN relaxed, and moved no atom."], "by_quantity": ["formation energy, cohesive energy: RPA"], "in_general": "Exact exchange plus correlation in the random-phase approximation (RPA), on r²SCAN's orbitals, for the relaxed crystal, its elements and most free atoms, without vibrations. It takes metals and magnets. In our tests it missed 41 measured formation enthalpies by 0.05 eV per atom on average, and r²SCAN by 0.07. Twelve light insulators' cohesive energies were 0.1 to 0.4 eV per atom below the measurements in Goldzak et al. (2022). VASP gives the exchange and correlation energies. In a second check, our DFT code repeats them for the crystal and most elements, but no free atom. Our own scripts combine and extrapolate runs with several cutoffs, k-meshes, boxes and frozen cores.", "caveats": ["In our two tests on magnetic alloys the RPA was no surer than r²SCAN: both came within 0.02 eV per atom of CoPt's measured formation enthalpy, and bound FePt about 0.1 too strongly.", "The error is judged from the changes with the k-mesh and from tests against a second program. The cohesive energy's error also has an allowance for the free atoms, which is largest, and partly a guess, for an open d shell. Both errors leave out the RPA's own error.", "The RPA's orbitals, r²SCAN's and not PBEsol's, were chosen here partly because they matched measured energies and volumes slightly better, in tests that may have included this crystal."]}, "notes": ["VASP calculated the energy by the RPA, with exact exchange, on r²SCAN's orbitals, for the structure that r²SCAN relaxed, and moved no atom.", "In our two tests on magnetic alloys the RPA was no surer than r²SCAN: both came within 0.02 eV per atom of CoPt's measured formation enthalpy, and bound FePt about 0.1 too strongly.", "Each code has its own such shift, which cancels in a formation energy as far as the atoms keep their elements' moments.", "The error is judged from the changes with the k-mesh and from tests against a second program. The cohesive energy's error also has an allowance for the free atoms, which is largest, and partly a guess, for an open d shell. Both errors leave out the RPA's own error. The calculations went as far as 64 k-points for CrSi."], "structure": {"cell": {"a": 4.621}, "sites": [["Cr", "4a", 0.1114, 0.1114, 0.1114], ["Si", "4a", 0.4039, 0.4039, 0.4039]], "relaxed_in": "r²SCAN", "starting_structure": "a measured one from the Crystallography Open Database"}, "values": {"formation_energy_by_the_RPA_in_eV_per_atom": -0.2, "cohesive_energy_by_the_RPA_in_eV_per_atom": 4.24}, "notes_on_the_results": {"notes": ["Formation energy by the RPA: −0.20 ± 0.05 eV per atom, from antiferromagnetic bcc Cr (space group Im-3m) and Si (space group Fd-3m), whose energies were found beforehand. r²SCAN makes the moments of metallic Cr too large, so the magnetic part of its energy is the RPA's on PBEsol's orbitals, which in VASP lowers the metal's energy by 0.10 eV for each Cr atom. Solid Si is as r²SCAN+rVV10 relaxed it, and Cr as PBE did.", "r²SCAN itself gives a formation energy of −0.168 eV per atom.", "Cohesive energy by the RPA: 4.24 ± 0.08 eV per atom, from free atoms, without zero-point motion. For comparison, it gives 3.62 for antiferromagnetic bcc Cr and 4.46 for Si, in eV per atom.", "r²SCAN itself gives a cohesive energy of 4.25 eV per atom.", "CrSi was run with spin, in the magnetic order that it was relaxed in, and r²SCAN's orbitals give it up to 2.0 μB on an atom.", "The energy of CrSi is lowered by an estimated 0.04 eV per atom, in step with its pure elements' when their magnetism is taken from PBEsol's orbitals, which give truer moments."], "on_the_method": {"caveats": ["Its ground state is ferrimagnetic by opposed spins, unequal in size or number, on sites that are all alike in the starting structure."], "uncertainty_of_the_calculation": {"formation energy": "0.05 eV per atom", "cohesive energy": "0.08 eV per atom"}}}, "run_times": {"this_calculation": ["Choice of k-meshes: 1 s on 4 vCPUs (Intel Xeon).", "VASP, r²SCAN ground state, 2 runs (8 atoms, spin-polarised): 39 s (2×2×2 k-mesh) and 9.7 min (12×12×12 k-mesh) on 16 vCPUs (AMD EPYC).", "VASP, RPA@r²SCAN total energy with its ground state (8 atoms, 2×2×2 k-mesh, 460 eV cutoff, all bands, 307 eV response cutoff, spin-polarised): 14 min on 32 vCPUs (Intel Xeon).", "VASP, EXX@r²SCAN energy with its ground state, 2 runs (8 atoms, 2×2×2 k-mesh, spin-polarised): 52 to 72 s each on 16 vCPUs (AMD EPYC).", "VASP, RPA@r²SCAN total energy at reduced cutoffs with its ground state (8 atoms, 2×2×2 k-mesh, 380 eV cutoff, bands to 220 eV, 150 eV response cutoff, spin-polarised): 4.7 min on 16 vCPUs (AMD EPYC).", "VASP, RPA@r²SCAN total energy at reduced cutoffs with its ground state, 2 runs (8 atoms, 380 eV cutoff, bands to 220 eV, 150 eV response cutoff, spin-polarised): 8.2 min (3×3×3 k-mesh) and 43 min (4×4×4 k-mesh) on 32 vCPUs.", "Together these used 40 vCPU-hours."]}}